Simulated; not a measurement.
{"formula": "V5SiC2", "space_group": "I4/mcm", "property": "surface energy and work function", "of": {"face": "(1 0 2)", "termination": "C, with V at 0.14 Å beneath it as cut"}, "method": {"name": "r²SCAN on a slab", "program": "dft", "known_error": "In our r²SCAN tests, work functions were 0.2 eV too low on average and up to 0.7 (37 faces of 16 crystals), and five elements' mean surface energies within 21% of measurement; compounds' are untested."}, "notes": ["The surface stress is rough: in our test on one face of a metal, it went from 0.8 to 1.9 N/m with the mesh and the thickness.", "The slab is bare and stoichiometric. A learned potential (PET-OMat) chose its cut and starting positions, from which r²SCAN relaxed it. A reconstruction may have been missed, and no other thickness was tried."], "structure": {"cell": {"a": 5.7, "c": 10.436}, "sites": [["V", "4c", 0, 0, 0], ["V", "16l", 0.1565, 0.6565, 0.1333], ["Si", "4a", 0, 0, 0.25], ["C", "8h", 0.3537, 0.8537, 0]], "relaxed_in": "r²SCAN", "starting_structure": "a calculated one from the Open Quantum Materials Database", "slab": {"atoms": 96, "thickness_A": 11.5, "surface_cell": {"a": 5.7, "b": 15.46, "gamma": 90.0}}}, "values": {"surface_energy_J_per_m2": 2.98, "work_function_eV": 4.21, "tensile_surface_stress_averaged_over_directions_N_per_m": 1.9, "outer_atoms_move_out_from_slab_middle_A": {"C": -0.05}}, "ground_state": {"method": "r²SCAN", "program": "dft", "energy_above_hull_meV_per_atom": 16, "magnetic_order": "none"}, "notes_on_the_results": {"notes": ["The cut breaks 40.9 V–V (2.52 to 3.04 Å), 18.2 V–C (2.11 to 2.22 Å) and 13.6 V–Si (2.47 to 2.61 Å) bonds per nm², for the two new faces together."]}, "run_times": {"this_property": ["The learned potential PET-OMat, first guess at the structure, which DFT may not use (16 atoms): 6 s on 4 vCPUs (Intel Xeon).", "The learned potential PET-OMat, screening and relaxations of candidate slabs, 3 runs (at most 112 atoms): from 49 s (1 face) to 4.0 min (13 faces) on 16 vCPUs (AMD EPYC), summing to 6.3 min.", "r²SCAN relaxation in a fixed cell, 5 runs (cell with vacuum): from 19 s (32 atoms, 49 k-points, 5 steps) to 3.9 min (96 atoms, 28 k-points, 7 steps) on 16 vCPUs (AMD EPYC), summing to 8.5 min.", "r²SCAN single point, 9 runs: from 20 s (32 atoms, 100 k-points, cell with vacuum) to 3.0 min (96 atoms, 50 k-points, cell with vacuum) on 16 vCPUs (AMD EPYC), summing to 11 min.", "Together these used 6.8 vCPU-hours.", "These runs were for 5 cuts of its faces together."]}}